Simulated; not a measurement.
{"formula": "C5H3BrO2", "space_group": "Pna2_1", "property": "spin–orbit splittings at the band edges", "method": {"name": "r²SCAN with spin–orbit coupling", "program": "dft", "known_error": "In our tests on 11 semiconductors with no atom heavier than tellurium, r²SCAN's split-off energies were typically 5% under the measured ones (in Carrier and Wei, arXiv:cond-mat/0403409), while its gaps are usually too narrow, and its spin splittings have had only one test against measurement (Sakano et al., arXiv:1205.3005)."}, "notes": ["The bands, and so the gap, were made self-consistent with spin–orbit coupling, with no atom moved.", "Coordinates of k are in the reciprocal axes of the conventional cell.", "The remaining notes are on the crystal's structure and ground state.", "In a crystal of molecules, the gap in r²SCAN+rVV10 was typically 35 to 45% narrower than by G₀W₀ in our tests."], "structure": {"cell": {"a": 10.482, "b": 12.927, "c": 3.88}, "sites": [["C", "4a", 0.0201, 0.1804, 0], ["C", "4a", 0.1025, 0.2624, 0.1135], ["C", "4a", 0.1594, 0.0649, 0.3058], ["C", "4a", 0.2078, 0.2445, 0.3088], ["C", "4a", 0.238, 0.1418, 0.4068], ["H", "4a", 0.1695, 0.9834, 0.3639], ["H", "4a", 0.1785, 0.6259, 0.0619], ["H", "4a", 0.2313, 0.8073, 0.8916], ["O", "4a", 0.0547, 0.0829, 0.1154], ["O", "4a", 0.074, 0.8138, 0.3182], ["Br", "4a", 0.0584, 0.3968, 0.9679]], "relaxed_in": "r²SCAN+rVV10", "starting_structure": "a measured one from the Crystallography Open Database"}, "values": {"r²SCAN_gap_without_the_coupling_eV": 2.83, "r²SCAN_gap_with_the_coupling_eV": 2.83, "valence_top_at": "zone-boundary point k = (0, 0.5, 0.5)", "conduction_bottom_at": "Γ", "valence_spin_splitting_meV": 0, "conduction_spin_splitting_meV": 0, "conduction_spin_splitting_coefficient_α_eV_Å": "under 0.05"}, "ground_state": {"method": "r²SCAN+rVV10", "program": "dft", "energy_above_hull_meV_per_atom": 316, "magnetic_order": "none"}, "notes_on_the_results": {"notes": ["Without the coupling, neither edge is a threefold level that lies clear of the other bands, so no split-off energy is given.", "Spins at the valence edge: the band's two branches lie within 1 meV of each other. At the zone-boundary point k = (0, 0.5, 0.5) the level is fourfold, or nearly, so no one linear coefficient describes it.", "Spins at the conduction edge: the band's two branches lie within 1 meV of each other. Near Γ they have no splitting that is linear in k, or one with a coefficient under 0.05 eV Å. The fit gives about 0.006, which is too small to be resolved here."]}, "run_times": {"this_property": ["r²SCAN single point (44 atoms, 20 k-points): 29 s on 4 vCPUs (Intel Xeon).", "r²SCAN single point (44 atoms, 84 k-points): 24 s on 16 vCPUs (Intel Xeon).", "r²SCAN single point with band energies, 2 runs (44 atoms, 20 k-points): 7 s (bands at 8 k-points) and 25 s (bands at 43 k-points) on 16 vCPUs (Intel Xeon).", "r²SCAN+SOC single point with band energies (44 atoms, 20 k-points, with a search for the band edges over many further k-points): 1.9 min on 16 vCPUs (Intel Xeon).", "Together these used 48 vCPU-minutes."]}}